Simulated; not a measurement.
{"formula": "KNaMnBr4", "space_group": "P2_1/m", "property": "effective masses", "method": {"name": "r²SCAN+U+rVV10 without spin–orbit coupling or phonons, as the bare bands' conductivity masses, averaged over each edge's carriers at 300 K", "program": "The DFT code and BoltzTraP2 26.3.1", "known_error": "We have no test on magnets, whose masses depend strongly on the functional and the U."}, "notes": ["A carrier's mass is the harmonic mean over directions.", "The distance to the next band is the least at one k-point, among the states within 0.1 eV of the edge.", "The moments are held in their order, which a real crystal may have lost at 300 K. Another order, even of nearly the same energy, can halve or double a heavy mass.", "Values are capped at 50 mₑ. A heavier mass is only rough, and the interpolation's noise can make it far too light.", "These masses can depend strongly on the U, and with the same U two codes differed by a quarter in one of our tests. Real carriers in such a crystal may hop as small polarons, which are left out.", "The remaining notes are on the crystal's structure and ground state.", "In our tests on five chlorides and bromides, the gap in r²SCAN with a U was up to 1.5 eV too narrow.", "r²SCAN+U+rVV10 can choose the wrong magnetic order, or give one to a crystal that really has none."], "values": {"electron_mass_mₑ": 0.43, "electron_masses_by_direction_mₑ": {"at 3° from the normal to the bc plane": 0.41, "along b": 0.42, "at 3° from c": 0.47}, "electron_density_of_states_mass_mₑ": 0.41, "effective_density_of_conduction_states_at_300_K_per_cm3": 6.6e+18, "distance_to_the_next_conduction_band_of_its_spin_eV": 0.18, "hole_mass_mₑ": 1.6, "hole_masses_by_direction_mₑ": {"along b": 0.54, "at 8° from c": "over 50", "at 8° from the normal to the bc plane": "over 50"}, "hole_density_of_states_mass_mₑ": 4.2, "effective_density_of_valence_states_at_300_K_per_cm3": 2.2e+20, "distance_to_the_next_valence_band_of_its_spin_eV": 0.02}, "structure": {"cell": {"a": 7.1, "b": 7.355, "c": 8.654, "beta": 106.62}, "sites": [["K", "2e", 0.2274, 0.25, 0.0516], ["Na", "2e", 0.2225, 0.25, 0.5585], ["Mn", "2e", 0.7615, 0.25, 0.6747], ["Br", "2e", 0.5354, 0.25, 0.3977], ["Br", "2e", 0.5698, 0.25, 0.8742], ["Br", "4f", -0.0078, 0.4944, 0.271]], "relaxed_in": "r²SCAN+U+rVV10 (U = 1.7 eV on Mn)", "starting_structure": "a calculated one from the Alexandria database"}, "ground_state": {"method": "r²SCAN+U+rVV10", "program": "dft", "energy_above_hull_meV_per_atom": 64, "magnetic_order": "antiferromagnetic"}, "notes_on_the_results": {"notes": ["Holes: 0.54 mₑ along b, 65 at 8° from c and 240 at 8° from the normal to the bc plane, with a harmonic mean of 1.60. Their density-of-states mass, with all bands and valleys, is 4.24 mₑ. At the edge's own wavevector, the next band of its spin lies 0.06 eV lower. Among the states within 0.1 eV of the edge, that vertical distance falls to about 0.02 eV.", "The magnetic cell is twice as large as the crystal's primitive cell. That folds the bands, so the next band can be the same one, brought from another wavevector."]}, "run_times": {"this_property": ["r²SCAN+U+rVV10 single point with band energies, 5 runs (28 atoms, 48 k-points, spin-polarised): from 56 s (bands at 26 k-points) to 3.7 min (bands at 320 k-points) on 16 vCPUs (Intel Xeon), summing to 13 min.", "BoltzTraP2, band interpolation and Boltzmann transport (28 atoms, 22 bands, 354 irreducible k-points): 4 s on 4 vCPUs (Intel Xeon).", "Together these used 3.5 vCPU-hours."]}}